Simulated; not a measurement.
{"formula": "Mn2Fe2NiIrGa2", "space_group": "P-4m2", "property": "magnetocrystalline anisotropy and orbital moments", "method": {"name": "r²SCAN with spin–orbit coupling, in the projected form, by second variation, summed by tetrahedra", "program": "dft", "known_error": "On 20 ferromagnetic metals in our tests, given their measured structures and orders, it had the measured easy direction for 16 and the anisotropy constant within a factor of two for 10, but another order can reverse its sign. r²SCAN has no unique form for spins that can tilt. On 60 random magnets with small cells, in the DFT code but with smearing, older PAW data and coarser k-meshes, the spin–orbit part in its multicollinear form, which we trust less, differed from the projected form's by a median of 21%, and had the other sign for 6. In the projected form, second variation came within 10% of self-consistent runs for 56 of the 58 of those that had both."}, "notes": ["With so heavy an element, second variation can be a third off a self-consistent result.", "The anisotropy is for 0 K, and includes the dipolar energy. We haven't tested the orbital moments against measurements.", "The remaining notes are on the crystal's structure and ground state.", "r²SCAN puts the magnetic metals Cr, Fe and Co too low in energy beside many of their compounds, so one that has been made can seem unstable, most of all where that element is among its competing phases.", "r²SCAN can give a metal moments that are too large, or that the real one lacks, and can choose the wrong order."], "caution": "The crystal's structure or ground state is in some doubt; see the notes after the results.", "structure": {"cell": {"a": 4.05, "c": 6.165}, "sites": [["Mn", "2g", 0, 0.5, 0.2344], ["Fe", "1a", 0, 0, 0], ["Fe", "1c", 0.5, 0.5, 0.5], ["Ni", "1b", 0.5, 0.5, 0], ["Ir", "1d", 0, 0, 0.5], ["Ga", "2g", 0, 0.5, 0.7698]], "relaxed_in": "r²SCAN", "starting_structure": "a calculated one from the Open Quantum Materials Database"}, "values": {"anisotropy_constant_MJ_per_m3": 3.63, "anisotropy_energy_meV_per_magnetic_atom": 0.46, "easy_axis": "b", "hard_axis": "c", "direction_is_clear_of_the_k_point_error": true, "orbital_moments_μB": {"spins along b": {"Mn": 0.031, "Fe1": 0.01, "Fe2": 0.077, "Ni": 0.022, "Ir": 0.018}, "spins along a": {"Mn": 0.033, "Fe1": 0.004, "Fe2": 0.041, "Ni": 0.025, "Ir": -0.012}}}, "ground_state": {"method": "r²SCAN", "program": "dft", "energy_above_hull_meV_per_atom": 92, "magnetic_order": "antiferromagnetic"}, "notes_on_the_results": {"notes": ["In the calculated order, spins are parallel out to 2.49 Å, and opposed in half of the Fe2–Mn pairs at 2.60 Å and in none of the Fe1–Ni pairs at 2.86 Å. An element's sites are numbered as they come in the structure. The real crystal's pattern can be another.", "Spin–orbit coupling is added to the collinear state by second variation. In r²SCAN the spin moments within atomic spheres are Mn ±3.35; Fe1 ±1.54; Fe2 ±2.76; Ni ±0.55; Ir ±0.08; Ga ±0.06 and ±0.02 μB. The magnetic atoms are taken to be those of Mn, Fe1, Fe2 and Ni.", "The easiest direction is b. Spins along a cost 0.46 meV per magnetic atom more, and along c, the hardest, 0.48. The barrier between the first two is K = 3.63 MJ/m³, to within about 0.27 from the k-points and how they are summed. The order has less symmetry than the crystal, and these directions are for one of its domains.", "In meV per magnetic atom, the energy along a less that along b is made of +0.42 from spin–orbit coupling in second variation with smearing, +0.07 from removing the smearing and −0.03 from the dipolar fields between the atoms (without a sample's shape). Half the change in each element's spin–orbit energy is Mn +0.01, Fe +0.16, Ni −0.03, Ir +0.27, Ga +0.00. That splits what two elements cause together equally between them, and would add up to the first part if second order were exact.", "Orbital moments are means over a site's atoms, projected on orthogonalised (Löwdin) atomic orbitals, in second variation, and positive where parallel to the atom's spin.", "The dipolar part is summed over the spin density of the run without spin–orbit coupling. It leaves out each atom's field on itself, taking an atom to be all the points that lie nearest to it.", "In its projected form, r²SCAN sees the spin density only along the direction that is being tested, so a tilt of the spins away from that direction has no exchange field.", "The finest k-mesh has 6,561 points. The directions' energies are summed on it by tetrahedra, which have no smearing but converge more slowly with the k-mesh. The density, the spin and orbital moments and the elements' shares have a Gaussian smearing of 0.1 eV. The PAW data and the cutoff, of 627 eV, are the defaults of the DFT code.", "The remaining notes are on the crystal's structure and ground state.", "In its magnetic order, a distortion strains the crystal by up to 0.4% and shifts atoms by up to 0.03 Å, which is averaged out in the structure that is given."]}, "run_times": {"this_property": ["r²SCAN single point (16 atoms, 243 k-points, spin-polarised): 96 s on 16 vCPUs (Intel Xeon).", "NumPy and SciPy, dipolar sum over the spin density: 11 s on 16 vCPUs (Intel Xeon).", "r²SCAN single point with force-theorem magnetic anisotropy, continued from the converged state, 2 runs (16 atoms, 243 k-points, spin-polarised): 15 min (1,944-point k-mesh for the non-self-consistent bands) and 26 min (6,561-point k-mesh for the non-self-consistent bands) on 16 vCPUs (Intel Xeon).", "Together these used 11 vCPU-hours."]}}